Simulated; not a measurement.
{"material": "amorphous SiO₂/largely crystalline HfO₂ with an oxide layer of 75% Li and 25% Sr", "family": "dipole layers between amorphous silica and largely crystalline hafnia", "design": {"dopant": "Sr", "codopant": "Li", "share": 75}, "added_cations_1e14_per_cm2": {"Li": 5.44, "Sr": 1.81}, "method": "Learned potentials made this structure. NEP89 quenched the two films, and PET-MAD relaxed them, and then, with every mass set to 25 u, melted the middle of the stack at 5000 K, held it at 3200 K for 4.5 ps, cooled it to 1400 K in 9 ps and then to 100 K, and relaxed it. r²SCAN at 500 eV (PAW, Γ point, dipole correction) then relaxed it for up to 12 steps, towards 0.12 eV/Å. Atoms tagged 0 stayed where the potentials put them, and those tagged 2 moved as one body. The undoped stacks' and crystalline oxides' values were calculated beforehand in the DFT code, with the same PAW files. A threshold shift is the vacuum step of a blank, which is the same stack with a layer of HfO₂, less this stack's.", "check_against_measurements": "This method missed its check: for six elements, differences between mean shifts were 0.32 V off, where 0.25 was allowed and predicting no change gives 0.44. That supports a large change's direction, and not its size. The other quantities are unchecked. No measured shift was compared for Li. Measured with Sr alone, in other stacks: the most negative of five caps of unknown dose (Kirsch et al., Applied Physics Letters, 2008), whose shifts were 0.25 to 0.6 V in size (Sivasubramani et al., VLSI Symposium 2007).", "limits": "There is no silicon channel, gate metal or fixed charge, and the layer was put at the interface by hand. The potentials have no explicit long-range electrostatics. PET-MAD's energies favour large dipoles more than r²SCAN's do, so it probably exaggerates differences between layers. The slab's free faces can set its gap. The melt's height is fixed by an assumed volume for each oxide, which the added thickness mostly repeats.", "note": "This is one small glass. Its step scatters from glass to glass by 0.6 to 1.2 V, depending on the layer, so only the mean of many is a prediction. A state's shares are as the DFT code divides it among the atoms, and another division would give other shares.", "zero_of_the_shifts": "The blank only adds HfO₂ to HfO₂, which should shift nothing, yet its vacuum step lies 0.26 ± 0.05 V from that of the stack with no layer, for an unknown cause. So the zero of these shifts is unsure by about that much, and those from the blank were mostly more negative than the measured ones.", "threshold_shift_of_all_cells_V": {"mean": -1.035, "standard_error": 0.076, "cells": 128, "mean_from_the_stack_with_no_layer": -0.77}, "r2SCAN": {"vacuum_step_hafnia_less_silica_eV": 0.494, "slab_gap_eV": 3.362, "highest_filled_state_shares": {"O": 0.95, "Si": 0.0, "Hf": 0.05, "Li": 0.0, "Sr": 0.0}, "lowest_empty_state_shares": {"O": 0.65, "Si": 0.19, "Hf": 0.04, "Li": 0.1, "Sr": 0.02}, "threshold_shift_V": -1.77, "largest_force_left_eV_per_angstrom": 0.108, "dopants": {"Li": {"effective_coordination_number": 3.32, "oxygen_bond_angstrom": 1.956, "share_of_its_oxygens_on_Si": 0.94, "share_of_its_oxygens_on_Hf": 0.53}, "Sr": {"effective_coordination_number": 4.78, "oxygen_bond_angstrom": 2.543, "share_of_its_oxygens_on_Si": 0.67, "share_of_its_oxygens_on_Hf": 0.78}}, "Si_O_Si_bridges": 37, "oxygens_on_one_Si": 22, "O_O_bonds": 0}, "structure_from_the_learned_potentials": {"cell_angstrom": [10.5, 10.5, 28.0], "elements": "O O O O O O Si O Si Si Si O O O O O Si Si Si O O O O O O Si Si Si O O O Si O O O O Si O O O O Si O O O O Si Si O O Si Si O O Si O O O O O Si Si Si Si O O O Si O O O Si O O Hf O O Hf Hf Hf O O O Hf O O O O Hf O O O Hf O O Hf O O O O Hf O Hf O O Hf O O O O O O Hf Hf Hf O Hf Hf O O O Hf Hf O Hf O O O Hf O Hf O O O O O O O O Hf Hf O O Hf O O Li Li O Sr O Li Sr Li Li Li O", "tags": "0100011001001011101011011001110111101000011011110111000011000001101010102222111211211221221221212221112212222111221111111222111212112121212222111111111111111", "positions_angstrom": [[2.609, 7.785, 8.346], [5.984, 4.779, 12.47], [5.663, 5.964, 8.563], [4.306, 8.141, 6.398], [8.296, 1.01, 6.234], [7.031, 7.263, 12.571], [6.913, 0.793, 11.414], [8.242, 5.737, 7.558], [5.286, 4.387, 8.497], [1.603, 5.218, 14.526], [10.488, 8.053, 6.512], [6.395, 3.799, 7.487], [0.007, 1.577, 10.875], [2.153, 3.563, 5.778], [5.444, 3.75, 9.992], [10.054, 9.557, 10.246], [2.638, 6.943, 9.808], [8.825, 5.439, 6.072], [0.735, 8.836, 9.312], [3.838, 4.085, 7.835], [3.87, 1.352, 8.816], [3.87, 6.967, 10.787], [0.274, 1.742, 6.068], [6.473, 2.277, 12.027], [5.907, 8.879, 14.225], [6.728, 1.001, 6.565], [0.624, 3.317, 6.312], [4.789, 8.224, 17.544], [7.575, 6.912, 9.858], [8.127, 1.019, 10.359], [6.477, 1.127, 8.192], [5.243, 0.563, 9.047], [2.057, 2.672, 9.658], [5.596, 0.368, 10.598], [3.884, 3.213, 12.118], [6.797, 8.0, 7.582], [1.246, 4.082, 9.322], [1.538, 8.068, 5.994], [9.853, 0.628, 8.262], [2.889, 5.972, 6.323], [6.051, 10.086, 6.141], [1.762, 0.243, 14.276], [1.693, 10.215, 8.993], [4.785, 4.361, 5.418], [1.412, 1.478, 13.343], [2.118, 5.443, 9.358], [2.496, 1.031, 9.598], [9.648, 0.625, 9.906], [9.567, 6.902, 5.774], [0.433, 4.157, 10.742], [7.236, 8.74, 13.382], [7.261, 5.674, 13.15], [9.976, 4.324, 5.742], [4.895, 9.647, 8.462], [7.15, 6.618, 8.375], [6.222, 2.207, 5.581], [1.598, 9.277, 13.506], [1.385, 7.844, 10.446], [7.487, 4.775, 5.309], [0.604, 3.731, 7.866], [3.409, 4.463, 6.301], [5.507, 8.925, 7.144], [6.265, 3.812, 5.867], [5.393, 3.498, 11.594], [2.609, 0.824, 11.177], [0.049, 7.833, 8.164], [1.288, 4.173, 13.324], [2.859, 7.511, 6.762], [8.64, 5.214, 12.471], [9.984, 9.557, 6.163], [7.33, 10.1, 12.417], [9.77, 0.587, 6.655], [8.814, 3.584, 20.677], [1.821, 8.835, 20.684], [7.064, 10.249, 21.163], [3.564, 1.189, 22.691], [0.586, 8.296, 16.576], [3.654, 1.179, 16.861], [0.04, 0.486, 17.208], [5.316, 2.336, 22.265], [1.178, 5.011, 16.093], [1.949, 6.557, 17.949], [3.569, 8.88, 22.642], [0.094, 8.44, 14.7], [5.396, 4.702, 16.837], [1.817, 6.113, 20.875], [7.067, 6.44, 22.687], [7.06, 4.834, 18.913], [7.065, 4.999, 21.161], [1.816, 3.585, 20.68], [10.392, 4.842, 19.017], [5.319, 3.582, 20.678], [3.565, 10.248, 21.166], [3.782, 4.742, 18.898], [8.815, 8.833, 20.681], [7.098, 5.892, 16.909], [0.067, 6.44, 22.689], [5.314, 0.862, 20.877], [7.066, 1.19, 22.687], [10.158, 2.264, 17.708], [1.826, 2.702, 11.88], [3.301, 3.091, 16.615], [8.815, 2.337, 22.262], [3.567, 3.631, 22.636], [3.656, 8.515, 18.673], [1.818, 7.584, 22.267], [1.816, 0.863, 20.876], [0.065, 1.191, 22.689], [3.568, 6.438, 22.687], [2.048, 0.087, 17.587], [7.133, 9.992, 19.071], [3.226, 5.37, 14.71], [0.066, 10.25, 21.165], [3.566, 4.999, 21.161], [8.708, 8.744, 18.549], [8.813, 4.763, 16.927], [5.382, 3.534, 18.58], [3.223, 5.315, 17.014], [0.423, 0.072, 15.219], [0.851, 6.642, 14.075], [5.599, 1.442, 15.845], [5.317, 7.585, 22.263], [1.816, 2.336, 22.265], [0.065, 8.881, 22.64], [1.659, 8.508, 18.53], [4.098, 7.201, 16.436], [10.362, 7.517, 18.989], [8.816, 0.86, 20.874], [10.431, 6.121, 17.505], [5.314, 8.834, 20.678], [6.666, 0.607, 17.451], [7.245, 2.388, 18.107], [5.317, 6.111, 20.872], [4.861, 1.558, 18.406], [7.063, 8.882, 22.637], [8.59, 10.241, 17.01], [7.066, 3.633, 22.639], [5.088, 9.731, 16.927], [0.063, 3.632, 22.636], [0.066, 5.0, 21.162], [8.816, 7.585, 22.266], [8.817, 6.112, 20.875], [10.422, 9.971, 18.952], [8.894, 3.538, 18.537], [3.207, 0.326, 14.956], [8.728, 8.593, 14.038], [0.018, 5.248, 12.397], [5.743, 6.969, 10.603], [8.664, 7.261, 17.113], [5.028, 3.538, 14.725], [6.983, 5.644, 14.752], [5.16, 10.314, 15.015], [3.852, 7.62, 13.91], [1.148, 10.226, 11.761], [8.549, 6.839, 11.264], [9.279, 3.323, 11.196], [6.224, 7.504, 17.868]]}, "structure_after_r2SCAN": {"cell_angstrom": [10.5, 10.5, 28.0], "elements": "O O O O O O Si O Si Si Si O O O O O Si Si Si O O O O O O Si Si Si O O O Si O O O O Si O O O O Si O O O O Si Si O O Si Si O O Si O O O O O Si Si Si Si O O O Si O O O Si O O Hf O O Hf Hf Hf O O O Hf O O O O Hf O O O Hf O O Hf O O O O Hf O Hf O O Hf O O O O O O Hf Hf Hf O Hf Hf O O O Hf Hf O Hf O O O Hf O Hf O O O O O O O O Hf Hf O O Hf O O Li Li O Sr O Li Sr Li Li Li O", "tags": "0100011001001011101011011001110111101000011011110111000011000001101010102222111211211221221221212221112212222111221111111222111212112121212222111111111111111", "positions_angstrom": [[2.609, 7.785, 8.346], [5.782, 4.599, 12.426], [5.663, 5.964, 8.563], [4.306, 8.141, 6.398], [8.296, 1.01, 6.234], [6.812, 7.034, 12.464], [6.812, 0.637, 11.41], [8.242, 5.737, 7.558], [5.286, 4.387, 8.497], [1.396, 4.848, 14.419], [10.488, 8.053, 6.512], [6.395, 3.799, 7.487], [-0.176, 1.671, 10.834], [2.153, 3.563, 5.778], [5.419, 3.662, 9.949], [10.194, 9.585, 10.224], [2.649, 6.918, 9.804], [8.825, 5.439, 6.072], [0.805, 8.86, 9.226], [3.838, 4.085, 7.835], [3.84, 1.364, 8.68], [3.879, 6.898, 10.784], [0.274, 1.742, 6.068], [6.431, 2.151, 11.998], [5.772, 8.559, 14.214], [6.728, 1.001, 6.565], [0.624, 3.317, 6.312], [4.572, 7.851, 17.439], [7.589, 6.92, 9.848], [8.047, 0.714, 10.366], [6.477, 1.127, 8.192], [5.204, 0.586, 9.006], [1.978, 2.605, 9.614], [5.465, 0.387, 10.564], [3.77, 2.947, 12.002], [6.797, 8.0, 7.582], [1.214, 4.07, 9.334], [1.538, 8.068, 5.994], [9.853, 0.628, 8.262], [2.889, 5.972, 6.323], [6.051, 10.086, 6.141], [1.602, -0.145, 14.156], [1.7, 10.199, 8.701], [4.785, 4.361, 5.418], [1.304, 1.046, 13.157], [2.099, 5.437, 9.352], [2.457, 0.984, 9.424], [9.6, 0.582, 9.907], [9.567, 6.902, 5.774], [0.343, 4.172, 10.683], [7.063, 8.492, 13.313], [7.072, 5.458, 13.073], [9.976, 4.324, 5.742], [4.895, 9.647, 8.462], [7.15, 6.618, 8.375], [6.222, 2.207, 5.581], [1.528, 8.862, 13.424], [1.466, 7.923, 10.42], [7.487, 4.775, 5.309], [0.604, 3.731, 7.866], [3.409, 4.463, 6.301], [5.507, 8.925, 7.144], [6.265, 3.812, 5.867], [5.274, 3.307, 11.536], [2.482, 0.608, 10.969], [0.049, 7.833, 8.164], [1.058, 3.777, 13.248], [2.859, 7.511, 6.762], [8.453, 5.01, 12.37], [9.984, 9.557, 6.163], [7.078, 9.894, 12.401], [9.77, 0.587, 6.655], [8.552, 3.156, 20.53], [1.559, 8.407, 20.537], [6.802, 9.821, 21.016], [3.302, 0.761, 22.544], [0.362, 7.898, 16.413], [3.4, 0.795, 16.773], [-0.22, 0.094, 17.058], [5.054, 1.908, 22.118], [0.936, 4.633, 15.958], [1.71, 6.178, 17.803], [3.308, 8.452, 22.495], [-0.057, 8.067, 14.553], [5.173, 4.306, 16.692], [1.556, 5.685, 20.728], [6.805, 6.012, 22.54], [6.818, 4.441, 18.775], [6.804, 4.571, 21.014], [1.555, 3.158, 20.533], [10.146, 4.423, 18.869], [5.057, 3.154, 20.531], [3.304, 9.82, 21.019], [3.54, 4.336, 18.75], [8.554, 8.405, 20.534], [6.858, 5.526, 16.807], [-0.194, 6.012, 22.542], [5.053, 0.434, 20.73], [6.805, 0.762, 22.54], [9.903, 1.87, 17.538], [1.616, 2.408, 11.804], [3.057, 2.699, 16.463], [8.553, 1.909, 22.115], [3.306, 3.203, 22.489], [3.406, 8.139, 18.532], [1.556, 7.156, 22.12], [1.555, 0.435, 20.729], [-0.196, 0.763, 22.542], [3.306, 6.01, 22.54], [1.783, -0.304, 17.444], [6.885, 9.602, 18.918], [3.012, 4.989, 14.582], [-0.196, 9.822, 21.018], [3.305, 4.571, 21.014], [8.442, 8.339, 18.407], [8.553, 4.367, 16.792], [5.162, 3.132, 18.45], [2.998, 4.923, 16.91], [0.238, -0.312, 15.053], [0.65, 6.25, 13.891], [5.374, 1.07, 15.73], [5.055, 7.157, 22.116], [1.554, 1.908, 22.118], [-0.196, 8.453, 22.493], [1.41, 8.117, 18.404], [3.922, 6.795, 16.334], [10.114, 7.117, 18.841], [8.554, 0.432, 20.727], [10.185, 5.716, 17.382], [5.053, 8.406, 20.531], [6.445, 0.214, 17.303], [6.996, 1.999, 17.965], [5.055, 5.683, 20.725], [4.619, 1.17, 18.282], [6.802, 8.454, 22.49], [8.346, 9.844, 16.84], [6.804, 3.205, 22.492], [4.85, 9.351, 16.809], [-0.198, 3.204, 22.489], [-0.196, 4.572, 21.015], [8.555, 7.157, 22.119], [8.555, 5.684, 20.728], [10.158, 9.568, 18.787], [8.642, 3.133, 18.398], [3.028, -0.014, 14.854], [8.592, 8.285, 13.835], [-0.108, 5.086, 12.384], [5.761, 6.912, 10.648], [8.439, 6.869, 16.962], [4.781, 3.107, 14.615], [6.804, 5.426, 14.659], [4.922, 9.969, 14.925], [3.808, 7.188, 13.824], [1.436, 9.596, 11.639], [8.468, 6.681, 11.302], [9.14, 3.414, 11.197], [6.022, 7.155, 17.778]]}, "run_times": ["melt and quench of 2 cells with the learned potential PET-MAD, 64 runs (157 atoms): 3,216 to 5,076 s each on 4 vCPUs (AMD EPYC).", "r²SCAN relaxation, 128 runs (157 atoms): 80 to 782 s each on 16 vCPUs (AMD EPYC, Intel Xeon).", "HSE06 single point, 4 runs (157 atoms): 375 to 654 s each on 16 vCPUs (AMD EPYC)."]}